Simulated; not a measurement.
{"formula": "KNdW2O8", "space_group": "C2/m", "property": "surface energy and band edges", "of": {"face": "(0 1 0)", "termination": "Nd, with 2 O at 0.44 Å and W at 1.51 Å beneath it as cut"}, "method": {"name": "r²SCAN on a slab, with HSE06 for the band edges that are marked so", "program": "our DFT code", "known_error": "In our tests on ten faces, ionisation energies were on average 0.4 eV off in HSE06 and 0.8 in r²SCAN, and up to 1.1 and 1.7 too low (MgO), and seven faces' affinities 0.3 and 0.4 eV off on average, and up to 0.9 and 1.2; the surface energy is untested."}, "notes": ["The band edges are the crystal's own, and leave out the face's states in the gap.", "The cut isn't flat, but goes round some atoms.", "The cut breaks 12.9 Nd–O (2.46 to 2.53 Å) and 6.5 K–O (2.84 Å) bonds per nm², for the two new faces together.", "The band edges leave out the 4f levels of Nd, which may really lie in the gap and set the ionisation energy or the affinity.", "The slab is bare and stoichiometric. A learned potential (PET-OMat) chose its cut and starting positions, from which r²SCAN relaxed it, with its middle held. A reconstruction may have been missed.", "The values leave out spin–orbit coupling.", "The remaining notes are on the crystal's structure and ground state.", "Nd is calculated as trivalent, with its 4f electrons held in the core, so their moment and levels are left out. Its PAW file is pslibrary's, regenerated with an added f projector that was set by agreement with VASP.", "The gap in r²SCAN is usually too narrow, but the 4f levels that are left out, above all Pr's and Tb's, can really lie inside a wide gap, and make the real one narrower still.", "The ground state's values with spin–orbit coupling are our DFT code's without it, plus the changes that VASP finds in r²SCAN, since our DFT code can't add it with our PAW files that hold 4f electrons in the core."], "caution": "Some of these results are doubtful; see the notes after them.", "values": {"surface_energy_J_per_m2": 0.95, "ionisation_energy_eV": 5.39, "electron_affinity_eV": 1.28, "ionisation_energy_hse06_eV": 6.11, "electron_affinity_hse06_eV": 0.93, "gap_at_face_eV": 3.74, "filled_surface_states_above_valence_top_eV": 0.21, "empty_surface_states_below_conduction_bottom_eV": 0.15, "tensile_surface_stress_averaged_over_directions_N_per_m": -0.2, "outer_atoms_move_out_from_slab_middle_A": {"Nd": -0.54}}, "structure": {"cell": {"a": 10.217, "b": 10.813, "c": 7.51, "beta": 126.16}, "sites": [["K", "4i", 0.1885, 0, 0.5253], ["Nd", "4g", 0, 0.1957, 0], ["W", "4h", 0, 0.3352, 0.5], ["W", "4i", 0.2996, 0, 0.0558], ["O", "4i", 0.0768, 0, 0.896], ["O", "4i", 0.4846, 0, 0.6584], ["O", "8j", 0.0453, 0.2359, 0.3553], ["O", "8j", 0.1695, 0.373, 0.0659], ["O", "8j", 0.2185, 0.3742, 0.736]], "relaxed_in": "r²SCAN", "starting_structure": "a measured one from the Crystallography Open Database", "slab": {"atoms": 72, "thickness_A": 16.2, "surface_cell": {"a": 7.51, "b": 8.38, "gamma": 100.2}}}, "ground_state": {"method": "r²SCAN", "program": "our DFT code", "energy_above_hull_meV_per_atom": 0, "magnetic_order_without_4f_moments": "none"}, "notes_on_the_results": {"notes": ["The lowest of the face's empty states lies only 1.43 eV under the vacuum level, and so may reach well outside the face.", "The surface stress isn't converged with thickness: a thinner slab gives 0.0 N/m."]}, "run_times": {"this_property": ["The learned potential PET-OMat, first guess at the structure, which DFT may not use (24 atoms): 9 s on 4 vCPUs (Intel Xeon).", "The learned potential PET-OMat, screening and relaxations of candidate slabs, 3 runs (at most 128 atoms): from 2.4 min (1 face) to 14 min (15 faces) on 16 vCPUs (AMD EPYC), summing to 19 min.", "Our DFT code, r²SCAN relaxation in a fixed cell, 8 runs (cell with vacuum): from 20 s (48 atoms, 6 k-points, 7 steps) to 58 s (72 atoms, 9 k-points, 7 steps) on 16 vCPUs, summing to 4.6 min.", "Our DFT code, r²SCAN single point, 11 runs (cell with vacuum): from 10 s (48 atoms, 4 k-points) to 57 s (72 atoms, 9 k-points) on 16 vCPUs, summing to 4.0 min.", "Our DFT code, r²SCAN single point, 4 runs: from 22 s (24 atoms, 36 k-points) to 43 s (48 atoms, 4 k-points, cell with vacuum) on 4 vCPUs, summing to 1.9 min.", "Our DFT code, r²SCAN single point with band energies, 4 runs (72 atoms, 9 k-points, bands at 20 k-points, cell with vacuum): 43 to 95 s each on 16 vCPUs, summing to 4.6 min.", "Our DFT code, r²SCAN single point with band energies, 2 runs (24 atoms, bands at 1 k-point): 9 s (16 k-points) and 15 s (3×3×3 k-mesh) on 4 vCPUs.", "Our DFT code, HSE06 single point with band energies (24 atoms, 16 k-points, bands at 6 k-points): 2.9 min on 16 vCPUs (Intel Xeon).", "Our DFT code, HSE06 single point, 4 runs (48 atoms, 4 k-points, cell with vacuum): 7.6 to 11 min each on 16 vCPUs (AMD EPYC), summing to 40 min.", "Together these used 20 vCPU-hours.", "These runs were for 4 cuts of its faces together."]}}